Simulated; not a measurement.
{"formula": "Sr2ZnSbS5", "space_group": "Cmc2_1", "property": "electric field gradients and quadrupole couplings", "method": {"name": "r²SCAN", "program": "dft", "known_error": "In our tests on 74 crystals, 83 quadrupole couplings of various elements lay typically 10% from the measured ones, and within 25% four times in five, though small ones can be far off."}, "notes": ["The gradients are for atoms at rest. Vzz is the tensor's principal value of largest size. A coupling is the size of eQVzz/h, for the isotope's tabulated quadrupole moment Q (Stone, IAEA, INDC(NDS)-0833, 2021). A site's number counts its element's sites in the structure's order.", "Spin–orbit coupling is left out, which can move the gradients at and beside Sb. In our tests it moved some heavy elements' by next to nothing, and Bi's in Bi₂Se₃ by over half."], "caution": "Some of these results are doubtful; see the notes after them.", "structure": {"cell": {"a": 3.976, "b": 17.379, "c": 12.298}, "sites": [["Sr", "4a", 0, 0.0992, 0], ["Sr", "4a", 0, 0.1239, 0.3673], ["Zn", "4a", 0, 0.4406, 0.2334], ["Sb", "4a", 0, 0.2174, 0.6526], ["S", "4a", 0, 0.0606, 0.6325], ["S", "4a", 0, 0.2745, 1.0063], ["S", "4a", 0, 0.3003, 0.2958], ["S", "4a", 0, 0.3611, 0.6769], ["S", "4a", 0, 0.5003, 0.3964]], "relaxed_in": "r²SCAN", "starting_structure": "a calculated one from the Alexandria database"}, "values": {"sites": {"Sr1": {"Vzz_1e21_V_per_m2": 6.52, "asymmetry": 0.9, "isotope": "87Sr", "quadrupole_coupling_size_MHz": 48.1, "highest_NQR_line_MHz": 7.47}, "Sr2": {"Vzz_1e21_V_per_m2": 4.04, "asymmetry": 0.14, "isotope": "87Sr", "quadrupole_coupling_size_MHz": 29.8, "highest_NQR_line_MHz": 4.96}, "Zn": {"Vzz_1e21_V_per_m2": 7.7, "asymmetry": 0.41, "isotope": "67Zn", "quadrupole_coupling_size_MHz": 22.7, "highest_NQR_line_MHz": 6.61}, "Sb": {"Vzz_1e21_V_per_m2": -7.29, "asymmetry": 0.03, "Vzz_axis": "towards a neighbouring S", "isotope": "121Sb", "quadrupole_coupling_size_MHz": 95.7, "highest_NQR_line_MHz": 28.7}, "S1": {"Vzz_1e21_V_per_m2": -6.45, "asymmetry": 0.46, "isotope": "33S", "quadrupole_coupling_size_MHz": 10.8, "highest_NQR_line_MHz": 5.6}, "S2": {"Vzz_1e21_V_per_m2": -11.3, "asymmetry": 0.74, "isotope": "33S", "quadrupole_coupling_size_MHz": 18.9, "highest_NQR_line_MHz": 10.3}, "S3": {"Vzz_1e21_V_per_m2": 8.75, "asymmetry": 0.91, "isotope": "33S", "quadrupole_coupling_size_MHz": 14.7, "highest_NQR_line_MHz": 8.3}, "S4": {"Vzz_1e21_V_per_m2": 13.5, "asymmetry": 0.17, "isotope": "33S", "quadrupole_coupling_size_MHz": 22.7, "highest_NQR_line_MHz": 11.4}, "S5": {"Vzz_1e21_V_per_m2": 5.77, "asymmetry": 0.3, "isotope": "33S", "quadrupole_coupling_size_MHz": 9.69, "highest_NQR_line_MHz": 4.92}}}, "ground_state": {"method": "r²SCAN", "program": "dft", "energy_above_hull_meV_per_atom": 84, "magnetic_order": "none"}, "notes_on_the_results": {"notes": ["Among the atoms of Sb, Vzz lies along 2 different directions.", "By Löwdin's projections, Sb's p orbital along the axis of Vzz holds 0.80 electrons, and the two across it 0.77 each on average. These counts move charge from anions to cations, so they compare only between sites with like neighbours, and to about 0.03 electron. In our tests an imbalance of under 0.2 electron followed the gradient poorly.", "At Sr1, Sr2, Zn, S1, S2, S3, S4 and S5, a coarser mesh of k-points may change the gradient by up to a quarter, or by 0.04 × 10²¹ V/m² where it is small.", "Where the asymmetry is near 1, Vzz's sign and axis say little."]}, "run_times": {"this_property": ["r²SCAN single point with electric field gradients, 2 runs (18 atoms): 16 s (240 k-points) and 65 s (540 k-points) on 16 vCPUs.", "r²SCAN single point (18 atoms, 240 k-points): 37 s on 16 vCPUs (Intel Xeon).", "Together these used 31 vCPU-minutes."]}}